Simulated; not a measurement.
{"material": "amorphous La₁O₁.₀₉N₀.₂₇ on 4H-SiC", "family": "amorphous insulators on GaN and silicon carbide", "design": {"channel": "4H-SiC", "host": "La", "guest": null, "share": 0.5, "nitrogen": 0.2}, "what": "one periodic stack of amorphous La₁O₁.₀₉N₀.₂₇ and 4H-SiC(0001), with two interfaces", "formula": "La36C120H24N12O48Si120", "method": "Quenched from the melt with the learned potential PET-MAD, and partly relaxed in r²SCAN with the channel's inner planes held. The barriers use this stack's line-up, HSE06 edges for the channel, and dielectric-dependent PBE0 edges for the vibrating glass. The channel is two mirrored halves, whose backs are capped with hydrogen and face each other across a gap.", "check_against_measurements": {"summary": "Barriers for holes were compared with 18 photoemission values from three groups, mostly of simple oxides on GaN. A change of insulator within one group's values was 0.63 eV off, against 1.03 eV for predicting no change, but among the metal oxides alone it was hardly better than predicting no change. Barriers for electrons failed the same check (1.6 eV off, no better than no change), and oxynitrides, the interface's own dipole and the other properties are unchecked.", "properties": {"barrier for holes": {"bar": "missed, with an error in a change of 0.63 eV, where 0.5 was allowed and predicting no change gives 1.03", "least_change_taken_as_resolved": "0.65 eV"}}, "failed": {"barrier for electrons": "an error in a change of 1.63 eV, against a bar of 0.50 and 1.60 for predicting no change"}}, "known_limit": "Against 12 measured cases on GaN and SiC, ten of this method's conduction edges were within about 0.8 eV, as often high as low. MgO's was about 3 eV too low, and that of an oxide of Al and Ti 1.5 eV too high. So a change in the barrier for electrons between insulators was no better than predicting none.", "caveats": ["By our own rule, a cell is partly crystallised if its cations' strongest Bragg peak is over half a perfect crystal's. Glassy ones have 0.15 to 0.4 of it, and some lie between.", "The hybrid's gaps of these glasses can miss those of real films by about 2 eV either way. Silica's is 9.9 eV against a measured 8.9 (Afanas'ev and Stesmans, 2000), and MgO's barriers on GaN are 2.3 eV for holes and 0.1 for electrons, against a measured 1.2 and 2.8 (Supardan and colleagues, 2019)."], "quench_ps": 13.8, "partly_crystallised": false, "strongest_bragg_peak_of_the_cations": 0.496, "barriers_ev": {"electrons": 0.134, "holes": -0.063}, "r2scan_gap_at_one_k_point_ev": 0.528, "largest_force_left_ev_angstrom": 0.281, "structure_from_learned_potential": {"lattice_angstrom": [[9.228, 5.328, 0.0], [-9.228, 5.328, 0.0], [0.0, 0.0, 46.818]], "sites_fractional": [["Si", 0.0055, 0.5032, 0.5808], ["Si", 0.1677, 0.8343, 0.5871], ["Si", 0.999, 0.0031, 0.59], ["Si", 0.1738, 0.3354, 0.5866], ["Si", 0.3355, 0.6672, 0.587], ["Si", 0.3394, 0.1696, 0.5859], ["Si", 0.5042, 0.4978, 0.5866], ["Si", 0.6678, 0.8304, 0.5863], ["Si", 0.5109, 0.0037, 0.589], ["Si", 0.672, 0.3369, 0.5856], ["Si", 0.8346, 0.6661, 0.5791], ["Si", 0.8404, 0.1801, 0.5856], ["C", 0.1718, 0.6716, 0.5717], ["C", 0.3376, 0.9998, 0.5737], ["C", 0.1679, 0.1658, 0.5731], ["C", 0.3382, 0.5018, 0.5727], ["C", 0.5024, 0.8329, 0.573], ["C", 0.5045, 0.3348, 0.5715], ["C", 0.6665, 0.6655, 0.571], ["C", 0.8341, 0.0039, 0.5738], ["C", 0.6707, 0.1709, 0.5719], ["C", 0.8375, 0.5002, 0.5701], ["C", 0.0029, 0.8379, 0.5725], ["C", 0.009, 0.3377, 0.5708], ["Si", 0.168, 0.6678, 0.5314], ["Si", 0.3344, 0.9998, 0.5328], ["Si", 0.1663, 0.166, 0.5326], ["Si", 0.3344, 0.5002, 0.5323], ["Si", 0.5004, 0.8335, 0.5325], ["Si", 0.5003, 0.3332, 0.5318], ["Si", 0.666, 0.6664, 0.531], ["Si", 0.8335, 0.0009, 0.5328], ["Si", 0.6664, 0.1666, 0.532], ["Si", 0.8337, 0.4997, 0.5302], ["Si", 0.0008, 0.8351, 0.5318], ["Si", 0.0016, 0.3338, 0.531], ["C", 0.1667, 0.5, 0.5182], ["C", 0.3333, 0.8333, 0.5182], ["C", 0.1667, 1.0, 0.5182], ["C", 0.3333, 0.3333, 0.5182], ["C", 0.5, 0.6667, 0.5182], ["C", 0.5, 0.1667, 0.5182], ["C", 0.6667, 0.5, 0.5182], ["C", 0.8333, 0.8333, 0.5182], ["C", 0.6667, 1.0, 0.5182], ["C", 0.8333, 0.3333, 0.5182], ["C", 0.0, 0.6667, 0.5182], ["C", 0.0, 0.1667, 0.5182], ["Si", 0.1667, 0.5, 0.4778], ["Si", 0.3333, 0.8333, 0.4778], ["Si", 0.1667, 1.0, 0.4778], ["Si", 0.3333, 0.3333, 0.4778], ["Si", 0.5, 0.6667, 0.4778], ["Si", 0.5, 0.1667, 0.4778], ["Si", 0.6667, 0.5, 0.4778], ["Si", 0.8333, 0.8333, 0.4778], ["Si", 0.6667, 1.0, 0.4778], ["Si", 0.8333, 0.3333, 0.4778], ["Si", 0.0, 0.6667, 0.4778], ["Si", 0.0, 0.1667, 0.4778], ["C", 0.1667, 0.6667, 0.4643], ["C", 0.3333, 0.0, 0.4643], ["C", 0.1667, 0.1667, 0.4643], ["C", 0.3333, 0.5, 0.4643], ["C", 0.5, 0.8333, 0.4643], ["C", 0.5, 0.3333, 0.4643], ["C", 0.6667, 0.6667, 0.4643], ["C", 0.8333, 0.0, 0.4643], ["C", 0.6667, 0.1667, 0.4643], ["C", 0.8333, 0.5, 0.4643], ["C", 0.0, 0.8333, 0.4643], ["C", 0.0, 0.3333, 0.4643], ["Si", 0.1667, 0.6667, 0.424], ["Si", 0.3333, 0.0, 0.424], ["Si", 0.1667, 0.1667, 0.424], ["Si", 0.3333, 0.5, 0.424], ["Si", 0.5, 0.8333, 0.424], ["Si", 0.5, 0.3333, 0.424], ["Si", 0.6667, 0.6667, 0.424], ["Si", 0.8333, 0.0, 0.424], ["Si", 0.6667, 0.1667, 0.424], ["Si", 0.8333, 0.5, 0.424], ["Si", 0.0, 0.8333, 0.424], ["Si", 0.0, 0.3333, 0.424], ["C", 1.0, 0.5, 0.4107], ["C", 0.1667, 0.8333, 0.4107], ["C", 0.0, 0.0, 0.4107], ["C", 0.1667, 0.3333, 0.4107], ["C", 0.3333, 0.6667, 0.4107], ["C", 0.3333, 0.1667, 0.4107], ["C", 0.5, 0.5, 0.4107], ["C", 0.6667, 0.8333, 0.4107], ["C", 0.5, 1.0, 0.4107], ["C", 0.6667, 0.3333, 0.4107], ["C", 0.8333, 0.6667, 0.4107], ["C", 0.8333, 0.1667, 0.4107], ["Si", 1.0, 0.5, 0.3702], ["Si", 0.1667, 0.8333, 0.3702], ["Si", 0.0, 0.0, 0.3702], ["Si", 0.1667, 0.3333, 0.3702], ["Si", 0.3333, 0.6667, 0.3702], ["Si", 0.3333, 0.1667, 0.3702], ["Si", 0.5, 0.5, 0.3702], ["Si", 0.6667, 0.8333, 0.3702], ["Si", 0.5, 1.0, 0.3702], ["Si", 0.6667, 0.3333, 0.3702], ["Si", 0.8333, 0.6667, 0.3702], ["Si", 0.8333, 0.1667, 0.3702], ["C", 0.1667, 0.6667, 0.3567], ["C", 0.3333, 0.0, 0.3567], ["C", 0.1667, 0.1667, 0.3567], ["C", 0.3333, 0.5, 0.3567], ["C", 0.5, 0.8333, 0.3567], ["C", 0.5, 0.3333, 0.3567], ["C", 0.6667, 0.6667, 0.3567], ["C", 0.8333, 0.0, 0.3567], ["C", 0.6667, 0.1667, 0.3567], ["C", 0.8333, 0.5, 0.3567], ["C", 0.0, 0.8333, 0.3567], ["C", 0.0, 0.3333, 0.3567], ["H", 0.1667, 0.6667, 0.3339], ["H", 0.3333, 0.0, 0.3339], ["H", 0.1667, 0.1667, 0.3339], ["H", 0.3333, 0.5, 0.3339], ["H", 0.5, 0.8333, 0.3339], ["H", 0.5, 0.3333, 0.3339], ["H", 0.6667, 0.6667, 0.3339], ["H", 0.8333, 0.0, 0.3339], ["H", 0.6667, 0.1667, 0.3339], ["H", 0.8333, 0.5, 0.3339], ["H", 0.0, 0.8333, 0.3339], ["H", 0.0, 0.3333, 0.3339], ["Si", 0.0003, 0.4996, 0.9998], ["Si", 0.1658, 0.8341, 0.9976], ["Si", 0.9965, 0.9988, 0.9972], ["Si", 0.1683, 0.334, 0.998], ["Si", 0.3404, 0.6703, 0.9973], ["Si", 0.3326, 0.1736, 0.0005], ["Si", 0.5237, 0.503, 0.0034], ["Si", 0.6679, 0.8325, 0.9998], ["Si", 0.4996, 0.0063, 0.9964], ["Si", 0.6667, 0.3534, 0.0027], ["Si", 0.8143, 0.6471, 0.0026], ["Si", 0.833, 0.1714, 0.9976], ["C", 0.1703, 0.6678, 0.0115], ["C", 0.3308, 0.0022, 0.0119], ["C", 0.1621, 0.1653, 0.0125], ["C", 0.3429, 0.5011, 0.0103], ["C", 0.5022, 0.8383, 0.0118], ["C", 0.4963, 0.3301, 0.0168], ["C", 0.669, 0.6742, 0.0169], ["C", 0.8327, 0.0033, 0.0117], ["C", 0.6671, 0.176, 0.0108], ["C", 0.84, 0.5007, 0.0163], ["C", 0.9922, 0.8267, 0.0102], ["C", 0.0026, 0.3344, 0.0124], ["Si", 0.1679, 0.6674, 0.0529], ["Si", 0.333, 1.0, 0.0529], ["Si", 0.1651, 0.1661, 0.0533], ["Si", 0.3352, 0.5003, 0.053], ["Si", 0.5, 0.8344, 0.0528], ["Si", 0.499, 0.3321, 0.0558], ["Si", 0.667, 0.6684, 0.0558], ["Si", 0.8335, 0.0011, 0.053], ["Si", 0.6666, 0.1682, 0.0529], ["Si", 0.8349, 0.5, 0.0554], ["Si", 0.9985, 0.8322, 0.0528], ["Si", 0.0003, 0.333, 0.0532], ["C", 0.1667, 0.5, 0.0671], ["C", 0.3333, 0.8333, 0.0671], ["C", 0.1667, 1.0, 0.0671], ["C", 0.3333, 0.3333, 0.0671], ["C", 0.5, 0.6667, 0.0671], ["C", 0.5, 0.1667, 0.0671], ["C", 0.6667, 0.5, 0.0671], ["C", 0.8333, 0.8333, 0.0671], ["C", 0.6667, 1.0, 0.0671], ["C", 0.8333, 0.3333, 0.0671], ["C", 0.0, 0.6667, 0.0671], ["C", 0.0, 0.1667, 0.0671], ["Si", 0.1667, 0.5, 0.1076], ["Si", 0.3333, 0.8333, 0.1076], ["Si", 0.1667, 1.0, 0.1076], ["Si", 0.3333, 0.3333, 0.1076], ["Si", 0.5, 0.6667, 0.1076], ["Si", 0.5, 0.1667, 0.1076], ["Si", 0.6667, 0.5, 0.1076], ["Si", 0.8333, 0.8333, 0.1076], ["Si", 0.6667, 1.0, 0.1076], ["Si", 0.8333, 0.3333, 0.1076], ["Si", 0.0, 0.6667, 0.1076], ["Si", 0.0, 0.1667, 0.1076], ["C", 0.1667, 0.6667, 0.121], ["C", 0.3333, 0.0, 0.121], ["C", 0.1667, 0.1667, 0.121], ["C", 0.3333, 0.5, 0.121], ["C", 0.5, 0.8333, 0.121], ["C", 0.5, 0.3333, 0.121], ["C", 0.6667, 0.6667, 0.121], ["C", 0.8333, 0.0, 0.121], ["C", 0.6667, 0.1667, 0.121], ["C", 0.8333, 0.5, 0.121], ["C", 0.0, 0.8333, 0.121], ["C", 0.0, 0.3333, 0.121], ["Si", 0.1667, 0.6667, 0.1614], ["Si", 0.3333, 0.0, 0.1614], ["Si", 0.1667, 0.1667, 0.1614], ["Si", 0.3333, 0.5, 0.1614], ["Si", 0.5, 0.8333, 0.1614], ["Si", 0.5, 0.3333, 0.1614], ["Si", 0.6667, 0.6667, 0.1614], ["Si", 0.8333, 0.0, 0.1614], ["Si", 0.6667, 0.1667, 0.1614], ["Si", 0.8333, 0.5, 0.1614], ["Si", 0.0, 0.8333, 0.1614], ["Si", 0.0, 0.3333, 0.1614], ["C", 1.0, 0.5, 0.1747], ["C", 0.1667, 0.8333, 0.1747], ["C", 0.0, 0.0, 0.1747], ["C", 0.1667, 0.3333, 0.1747], ["C", 0.3333, 0.6667, 0.1747], ["C", 0.3333, 0.1667, 0.1747], ["C", 0.5, 0.5, 0.1747], ["C", 0.6667, 0.8333, 0.1747], ["C", 0.5, 1.0, 0.1747], ["C", 0.6667, 0.3333, 0.1747], ["C", 0.8333, 0.6667, 0.1747], ["C", 0.8333, 0.1667, 0.1747], ["Si", 1.0, 0.5, 0.2151], ["Si", 0.1667, 0.8333, 0.2151], ["Si", 0.0, 0.0, 0.2151], ["Si", 0.1667, 0.3333, 0.2151], ["Si", 0.3333, 0.6667, 0.2151], ["Si", 0.3333, 0.1667, 0.2151], ["Si", 0.5, 0.5, 0.2151], ["Si", 0.6667, 0.8333, 0.2151], ["Si", 0.5, 1.0, 0.2151], ["Si", 0.6667, 0.3333, 0.2151], ["Si", 0.8333, 0.6667, 0.2151], ["Si", 0.8333, 0.1667, 0.2151], ["C", 0.1667, 0.6667, 0.2286], ["C", 0.3333, 0.0, 0.2286], ["C", 0.1667, 0.1667, 0.2286], ["C", 0.3333, 0.5, 0.2286], ["C", 0.5, 0.8333, 0.2286], ["C", 0.5, 0.3333, 0.2286], ["C", 0.6667, 0.6667, 0.2286], ["C", 0.8333, 0.0, 0.2286], ["C", 0.6667, 0.1667, 0.2286], ["C", 0.8333, 0.5, 0.2286], ["C", 0.0, 0.8333, 0.2286], ["C", 0.0, 0.3333, 0.2286], ["H", 0.1667, 0.6667, 0.2514], ["H", 0.3333, 0.0, 0.2514], ["H", 0.1667, 0.1667, 0.2514], ["H", 0.3333, 0.5, 0.2514], ["H", 0.5, 0.8333, 0.2514], ["H", 0.5, 0.3333, 0.2514], ["H", 0.6667, 0.6667, 0.2514], ["H", 0.8333, 0.0, 0.2514], ["H", 0.6667, 0.1667, 0.2514], ["H", 0.8333, 0.5, 0.2514], ["H", 0.0, 0.8333, 0.2514], ["H", 0.0, 0.3333, 0.2514], ["La", 0.1509, 0.6599, 0.9318], ["La", 0.0642, 0.463, 0.6472], ["N", 0.2599, 0.0333, 0.8331], ["N", 0.3914, 0.4072, 0.6858], ["O", 0.9033, 0.3062, 0.9019], ["La", 0.6928, 0.3994, 0.8007], ["O", 0.6564, 0.346, 0.7129], ["La", 0.2924, 0.2213, 0.7911], ["O", 0.6708, 0.7991, 0.9655], ["O", 0.9382, 0.5705, 0.6636], ["O", 0.5406, 0.0471, 0.8964], ["O", 0.3463, 0.668, 0.9621], ["O", 0.8204, 0.9371, 0.9076], ["N", 0.5355, 0.006, 0.6245], ["O", 0.9043, 0.8003, 0.8528], ["O", 0.6969, 0.3661, 0.6191], ["O", 0.4915, 0.965, 0.7387], ["O", 0.1012, 0.8211, 0.7105], ["La", 0.8441, 0.2632, 0.7229], ["La", 0.8324, 0.7574, 0.9345], ["O", 0.8936, 0.0676, 0.8488], ["La", 0.3557, 0.0657, 0.9317], ["La", 0.5628, 0.5099, 0.7281], ["O", 0.9759, 0.4935, 0.9652], ["O", 0.4992, 0.1975, 0.7784], ["La", 0.3508, 0.8814, 0.8652], ["O", 0.0373, 0.0153, 0.7874], ["La", 0.4493, 0.6269, 0.795], ["O", 0.2504, 0.2232, 0.7409], ["O", 0.5246, 0.4685, 0.7793], ["O", 0.6179, 0.6208, 0.9052], ["O", 0.5288, 0.3188, 0.9187], ["La", 0.5575, 0.33, 0.6582], ["La", 0.9241, 0.5979, 0.8635], ["O", 0.9004, 0.589, 0.9148], ["N", 0.0272, 0.4862, 0.7407], ["O", 0.4206, 0.6199, 0.7395], ["La", 0.8492, 0.059, 0.7966], ["La", 0.7621, 0.3482, 0.9347], ["N", 0.2741, 0.7263, 0.7874], ["N", 0.8663, 0.0774, 0.7422], ["La", 0.6953, 0.8156, 0.864], ["La", 0.7447, 0.1786, 0.8613], ["La", 0.0986, 0.8366, 0.8023], ["La", 0.1923, 0.1678, 0.6543], ["La", 0.5537, 0.8727, 0.9305], ["O", 0.1659, 0.8393, 0.9624], ["La", 0.5232, 0.4052, 0.8744], ["La", 0.2513, 0.7431, 0.7369], ["La", 0.897, 0.6076, 0.7092], ["O", 0.5747, 0.9507, 0.8394], ["La", 0.0318, 0.9774, 0.738], ["N", 0.6688, 0.5042, 0.9757], ["La", 0.7486, 0.0219, 0.6478], ["O", 0.3515, 0.184, 0.6203], ["O", 0.9234, 0.5907, 0.8072], ["O", 0.351, 0.2189, 0.9666], ["O", 0.9955, 0.2736, 0.683], ["O", 0.5741, 0.8747, 0.6806], ["La", 0.4749, 0.6276, 0.6579], ["O", 0.8336, 0.179, 0.9624], ["La", 0.3463, 0.8877, 0.6565], ["N", 0.6995, 0.3829, 0.8519], ["O", 0.1721, 0.3397, 0.9627], ["O", 0.5175, 0.4993, 0.6209], ["La", 0.413, 0.4438, 0.9399], ["O", 0.8641, 0.2205, 0.6192], ["O", 0.7086, 0.6314, 0.6761], ["O", 0.2507, 0.307, 0.8979], ["O", 0.2259, 0.3992, 0.8098], ["O", 0.6273, 0.8669, 0.7824], ["O", 0.9927, 0.9966, 0.9621], ["O", 0.495, 0.5888, 0.8462], ["O", 0.7902, 0.7352, 0.7346], ["O", 0.3186, 0.6591, 0.6215], ["La", 0.4133, 0.1302, 0.7254], ["La", 0.8826, 0.7339, 0.6407], ["N", 0.9869, 0.9897, 0.6263], ["O", 0.6709, 0.8079, 0.6209], ["N", 0.5017, 0.0147, 0.9602], ["La", 0.2556, 0.5019, 0.8664], ["La", 0.4758, 0.9783, 0.7912], ["La", 0.2108, 0.4085, 0.7144], ["O", 0.18, 0.9037, 0.8962], ["O", 0.8137, 0.257, 0.8043], ["O", 0.1476, 0.8158, 0.6216], ["N", 0.3451, 0.7003, 0.8983], ["La", 0.6437, 0.8667, 0.7298], ["O", 0.1758, 0.3392, 0.6213], ["O", 0.1363, 0.6117, 0.8487], ["N", 0.3625, 0.0998, 0.6767], ["La", 0.9961, 0.1772, 0.929], ["La", 0.0945, 0.0318, 0.8656], ["La", 0.0639, 0.482, 0.7946], ["O", 0.2486, 0.6011, 0.6815], ["O", 0.2287, 0.9479, 0.7615]]}, "structure_after_r2scan": {"lattice_angstrom": [[9.228, 5.328, 0.0], [-9.228, 5.328, 0.0], [0.0, 0.0, 46.818]], "sites_fractional": [["Si", 0.0049, 0.5025, 0.5761], ["Si", 0.1674, 0.834, 0.5868], ["Si", 0.9892, 0.9935, 0.5906], ["Si", 0.1727, 0.332, 0.588], ["Si", 0.3336, 0.6639, 0.5871], ["Si", 0.335, 0.1666, 0.5861], ["Si", 0.5033, 0.4951, 0.5863], ["Si", 0.6625, 0.8289, 0.5864], ["Si", 0.5059, 0.0014, 0.5901], ["Si", 0.6681, 0.3339, 0.5864], ["Si", 0.8375, 0.6704, 0.5737], ["Si", 0.8341, 0.1712, 0.586], ["C", 0.1704, 0.6695, 0.5716], ["C", 0.3357, 0.9992, 0.5736], ["C", 0.1632, 0.1623, 0.5739], ["C", 0.3369, 0.499, 0.5731], ["C", 0.4983, 0.831, 0.5731], ["C", 0.5022, 0.3319, 0.5717], ["C", 0.6671, 0.665, 0.5712], ["C", 0.8298, 0.9998, 0.5734], ["C", 0.6681, 0.169, 0.5726], ["C", 0.8356, 0.5003, 0.5705], ["C", 0.0032, 0.8372, 0.5719], ["C", 0.0054, 0.3349, 0.5722], ["Si", 0.1688, 0.668, 0.5308], ["Si", 0.3344, 0.9999, 0.533], ["Si", 0.1655, 0.1656, 0.5331], ["Si", 0.3344, 0.499, 0.5326], ["Si", 0.5, 0.8338, 0.5328], ["Si", 0.4991, 0.3316, 0.532], ["Si", 0.6652, 0.6667, 0.5306], ["Si", 0.8322, 0.0003, 0.5328], ["Si", 0.6648, 0.1651, 0.5326], ["Si", 0.8327, 0.4985, 0.5293], ["Si", 0.0022, 0.8366, 0.531], ["Si", 0.0014, 0.3329, 0.531], ["C", 0.1667, 0.5, 0.5182], ["C", 0.3333, 0.8333, 0.5182], ["C", 0.1667, 1.0, 0.5182], ["C", 0.3333, 0.3333, 0.5182], ["C", 0.5, 0.6667, 0.5182], ["C", 0.5, 0.1667, 0.5182], ["C", 0.6667, 0.5, 0.5182], ["C", 0.8333, 0.8333, 0.5182], ["C", 0.6667, 1.0, 0.5182], ["C", 0.8333, 0.3333, 0.5182], ["C", 0.0, 0.6667, 0.5182], ["C", 0.0, 0.1667, 0.5182], ["Si", 0.1667, 0.5, 0.4778], ["Si", 0.3333, 0.8333, 0.4778], ["Si", 0.1667, 1.0, 0.4778], ["Si", 0.3333, 0.3333, 0.4778], ["Si", 0.5, 0.6667, 0.4778], ["Si", 0.5, 0.1667, 0.4778], ["Si", 0.6667, 0.5, 0.4778], ["Si", 0.8333, 0.8333, 0.4778], ["Si", 0.6667, 1.0, 0.4778], ["Si", 0.8333, 0.3333, 0.4778], ["Si", 0.0, 0.6667, 0.4778], ["Si", 0.0, 0.1667, 0.4778], ["C", 0.1667, 0.6667, 0.4643], ["C", 0.3333, 0.0, 0.4643], ["C", 0.1667, 0.1667, 0.4643], ["C", 0.3333, 0.5, 0.4643], ["C", 0.5, 0.8333, 0.4643], ["C", 0.5, 0.3333, 0.4643], ["C", 0.6667, 0.6667, 0.4643], ["C", 0.8333, 0.0, 0.4643], ["C", 0.6667, 0.1667, 0.4643], ["C", 0.8333, 0.5, 0.4643], ["C", 0.0, 0.8333, 0.4643], ["C", 0.0, 0.3333, 0.4643], ["Si", 0.1667, 0.6667, 0.424], ["Si", 0.3333, 0.0, 0.424], ["Si", 0.1667, 0.1667, 0.424], ["Si", 0.3333, 0.5, 0.424], ["Si", 0.5, 0.8333, 0.424], ["Si", 0.5, 0.3333, 0.424], ["Si", 0.6667, 0.6667, 0.424], ["Si", 0.8333, 0.0, 0.424], ["Si", 0.6667, 0.1667, 0.424], ["Si", 0.8333, 0.5, 0.424], ["Si", 0.0, 0.8333, 0.424], ["Si", 0.0, 0.3333, 0.424], ["C", 1.0, 0.5, 0.4107], ["C", 0.1667, 0.8333, 0.4107], ["C", 0.0, 0.0, 0.4107], ["C", 0.1667, 0.3333, 0.4107], ["C", 0.3333, 0.6667, 0.4107], ["C", 0.3333, 0.1667, 0.4107], ["C", 0.5, 0.5, 0.4107], ["C", 0.6667, 0.8333, 0.4107], ["C", 0.5, 1.0, 0.4107], ["C", 0.6667, 0.3333, 0.4107], ["C", 0.8333, 0.6667, 0.4107], ["C", 0.8333, 0.1667, 0.4107], ["Si", 1.0, 0.5, 0.3702], ["Si", 0.1667, 0.8333, 0.3702], ["Si", 0.0, 0.0, 0.3702], ["Si", 0.1667, 0.3333, 0.3702], ["Si", 0.3333, 0.6667, 0.3702], ["Si", 0.3333, 0.1667, 0.3702], ["Si", 0.5, 0.5, 0.3702], ["Si", 0.6667, 0.8333, 0.3702], ["Si", 0.5, 1.0, 0.3702], ["Si", 0.6667, 0.3333, 0.3702], ["Si", 0.8333, 0.6667, 0.3702], ["Si", 0.8333, 0.1667, 0.3702], ["C", 0.1667, 0.6667, 0.3567], ["C", 0.3333, 0.0, 0.3567], ["C", 0.1667, 0.1667, 0.3567], ["C", 0.3333, 0.5, 0.3567], ["C", 0.5, 0.8333, 0.3567], ["C", 0.5, 0.3333, 0.3567], ["C", 0.6667, 0.6667, 0.3567], ["C", 0.8333, 0.0, 0.3567], ["C", 0.6667, 0.1667, 0.3567], ["C", 0.8333, 0.5, 0.3567], ["C", 0.0, 0.8333, 0.3567], ["C", 0.0, 0.3333, 0.3567], ["H", 0.1667, 0.6667, 0.3339], ["H", 0.3333, 0.0, 0.3339], ["H", 0.1667, 0.1667, 0.3339], ["H", 0.3333, 0.5, 0.3339], ["H", 0.5, 0.8333, 0.3339], ["H", 0.5, 0.3333, 0.3339], ["H", 0.6667, 0.6667, 0.3339], ["H", 0.8333, 0.0, 0.3339], ["H", 0.6667, 0.1667, 0.3339], ["H", 0.8333, 0.5, 0.3339], ["H", 0.0, 0.8333, 0.3339], ["H", 0.0, 0.3333, 0.3339], ["Si", 0.9957, 0.4962, 0.0003], ["Si", 0.1631, 0.831, 0.9982], ["Si", 0.9952, 0.9967, 0.9976], ["Si", 0.1653, 0.3321, 0.998], ["Si", 0.3363, 0.6678, 0.9976], ["Si", 0.3311, 0.1724, 0.0007], ["Si", 0.5219, 0.5016, 0.0033], ["Si", 0.6659, 0.8303, 0.0003], ["Si", 0.4981, 0.005, 0.9963], ["Si", 0.6643, 0.3521, 0.0034], ["Si", 0.812, 0.6454, 0.0031], ["Si", 0.8308, 0.1688, 0.9983], ["C", 0.1668, 0.665, 0.0119], ["C", 0.3293, 0.0008, 0.0119], ["C", 0.161, 0.1643, 0.0126], ["C", 0.3398, 0.4995, 0.0105], ["C", 0.5, 0.8362, 0.0118], ["C", 0.4937, 0.3286, 0.017], ["C", 0.667, 0.6726, 0.0172], ["C", 0.8312, 0.0012, 0.0121], ["C", 0.6651, 0.1739, 0.0111], ["C", 0.8375, 0.4992, 0.0167], ["C", 0.9915, 0.8258, 0.0108], ["C", 0.0003, 0.3324, 0.0128], ["Si", 0.1672, 0.6667, 0.0529], ["Si", 0.3326, 0.9998, 0.0528], ["Si", 0.1646, 0.1657, 0.0531], ["Si", 0.3352, 0.4998, 0.0528], ["Si", 0.4997, 0.8342, 0.0527], ["Si", 0.4984, 0.3317, 0.0557], ["Si", 0.6667, 0.6682, 0.0558], ["Si", 0.8333, 0.0006, 0.0529], ["Si", 0.6663, 0.1684, 0.0529], ["Si", 0.8348, 0.4998, 0.0556], ["Si", 0.9978, 0.8315, 0.0529], ["Si", 0.0001, 0.3327, 0.0532], ["C", 0.1667, 0.5, 0.0671], ["C", 0.3333, 0.8333, 0.0671], ["C", 0.1667, 1.0, 0.0671], ["C", 0.3333, 0.3333, 0.0671], ["C", 0.5, 0.6667, 0.0671], ["C", 0.5, 0.1667, 0.0671], ["C", 0.6667, 0.5, 0.0671], ["C", 0.8333, 0.8333, 0.0671], ["C", 0.6667, 1.0, 0.0671], ["C", 0.8333, 0.3333, 0.0671], ["C", 0.0, 0.6667, 0.0671], ["C", 0.0, 0.1667, 0.0671], ["Si", 0.1667, 0.5, 0.1076], ["Si", 0.3333, 0.8333, 0.1076], ["Si", 0.1667, 1.0, 0.1076], ["Si", 0.3333, 0.3333, 0.1076], ["Si", 0.5, 0.6667, 0.1076], ["Si", 0.5, 0.1667, 0.1076], ["Si", 0.6667, 0.5, 0.1076], ["Si", 0.8333, 0.8333, 0.1076], ["Si", 0.6667, 1.0, 0.1076], ["Si", 0.8333, 0.3333, 0.1076], ["Si", 0.0, 0.6667, 0.1076], ["Si", 0.0, 0.1667, 0.1076], ["C", 0.1667, 0.6667, 0.121], ["C", 0.3333, 0.0, 0.121], ["C", 0.1667, 0.1667, 0.121], ["C", 0.3333, 0.5, 0.121], ["C", 0.5, 0.8333, 0.121], ["C", 0.5, 0.3333, 0.121], ["C", 0.6667, 0.6667, 0.121], ["C", 0.8333, 0.0, 0.121], ["C", 0.6667, 0.1667, 0.121], ["C", 0.8333, 0.5, 0.121], ["C", 0.0, 0.8333, 0.121], ["C", 0.0, 0.3333, 0.121], ["Si", 0.1667, 0.6667, 0.1614], ["Si", 0.3333, 0.0, 0.1614], ["Si", 0.1667, 0.1667, 0.1614], ["Si", 0.3333, 0.5, 0.1614], ["Si", 0.5, 0.8333, 0.1614], ["Si", 0.5, 0.3333, 0.1614], ["Si", 0.6667, 0.6667, 0.1614], ["Si", 0.8333, 0.0, 0.1614], ["Si", 0.6667, 0.1667, 0.1614], ["Si", 0.8333, 0.5, 0.1614], ["Si", 0.0, 0.8333, 0.1614], ["Si", 0.0, 0.3333, 0.1614], ["C", 1.0, 0.5, 0.1747], ["C", 0.1667, 0.8333, 0.1747], ["C", 0.0, 0.0, 0.1747], ["C", 0.1667, 0.3333, 0.1747], ["C", 0.3333, 0.6667, 0.1747], ["C", 0.3333, 0.1667, 0.1747], ["C", 0.5, 0.5, 0.1747], ["C", 0.6667, 0.8333, 0.1747], ["C", 0.5, 1.0, 0.1747], ["C", 0.6667, 0.3333, 0.1747], ["C", 0.8333, 0.6667, 0.1747], ["C", 0.8333, 0.1667, 0.1747], ["Si", 1.0, 0.5, 0.2151], ["Si", 0.1667, 0.8333, 0.2151], ["Si", 0.0, 0.0, 0.2151], ["Si", 0.1667, 0.3333, 0.2151], ["Si", 0.3333, 0.6667, 0.2151], ["Si", 0.3333, 0.1667, 0.2151], ["Si", 0.5, 0.5, 0.2151], ["Si", 0.6667, 0.8333, 0.2151], ["Si", 0.5, 1.0, 0.2151], ["Si", 0.6667, 0.3333, 0.2151], ["Si", 0.8333, 0.6667, 0.2151], ["Si", 0.8333, 0.1667, 0.2151], ["C", 0.1667, 0.6667, 0.2286], ["C", 0.3333, 0.0, 0.2286], ["C", 0.1667, 0.1667, 0.2286], ["C", 0.3333, 0.5, 0.2286], ["C", 0.5, 0.8333, 0.2286], ["C", 0.5, 0.3333, 0.2286], ["C", 0.6667, 0.6667, 0.2286], ["C", 0.8333, 0.0, 0.2286], ["C", 0.6667, 0.1667, 0.2286], ["C", 0.8333, 0.5, 0.2286], ["C", 0.0, 0.8333, 0.2286], ["C", 0.0, 0.3333, 0.2286], ["H", 0.1667, 0.6667, 0.2514], ["H", 0.3333, 0.0, 0.2514], ["H", 0.1667, 0.1667, 0.2514], ["H", 0.3333, 0.5, 0.2514], ["H", 0.5, 0.8333, 0.2514], ["H", 0.5, 0.3333, 0.2514], ["H", 0.6667, 0.6667, 0.2514], ["H", 0.8333, 0.0, 0.2514], ["H", 0.6667, 0.1667, 0.2514], ["H", 0.8333, 0.5, 0.2514], ["H", 0.0, 0.8333, 0.2514], ["H", 0.0, 0.3333, 0.2514], ["La", 0.1307, 0.6458, 0.9317], ["La", 0.0253, 0.4233, 0.6483], ["N", 0.2344, 0.0124, 0.8371], ["N", 0.3534, 0.361, 0.6853], ["O", 0.8749, 0.2818, 0.902], ["La", 0.6633, 0.3601, 0.7989], ["O", 0.6213, 0.3032, 0.7119], ["La", 0.2579, 0.1772, 0.7914], ["O", 0.6675, 0.7956, 0.9661], ["O", 0.9206, 0.5618, 0.6604], ["O", 0.5133, 0.019, 0.8971], ["O", 0.3373, 0.665, 0.9626], ["O", 0.8088, 0.923, 0.9078], ["N", 0.5237, 0.0038, 0.626], ["O", 0.8709, 0.7594, 0.8559], ["O", 0.7007, 0.3752, 0.6197], ["O", 0.4578, 0.9216, 0.7381], ["O", 0.0669, 0.7826, 0.7138], ["La", 0.8002, 0.2207, 0.7275], ["La", 0.8208, 0.7445, 0.9342], ["O", 0.8581, 0.0301, 0.8485], ["La", 0.3392, 0.0493, 0.9327], ["La", 0.52, 0.458, 0.729], ["O", 0.9638, 0.4855, 0.966], ["O", 0.4688, 0.1573, 0.7771], ["La", 0.3187, 0.8517, 0.8666], ["O", 0.9997, 0.9637, 0.7897], ["La", 0.4147, 0.5821, 0.7953], ["O", 0.2123, 0.1774, 0.7411], ["O", 0.4869, 0.4224, 0.7802], ["O", 0.5994, 0.6134, 0.9085], ["O", 0.5102, 0.3, 0.9162], ["La", 0.5309, 0.2842, 0.6588], ["La", 0.8828, 0.5506, 0.8644], ["O", 0.878, 0.5662, 0.9157], ["N", 0.9932, 0.445, 0.7418], ["O", 0.3795, 0.5697, 0.7396], ["La", 0.8134, 0.0122, 0.7967], ["La", 0.7411, 0.3274, 0.9355], ["N", 0.2411, 0.6842, 0.7888], ["N", 0.8321, 0.0284, 0.7423], ["La", 0.6545, 0.768, 0.8657], ["La", 0.7106, 0.1352, 0.863], ["La", 0.0751, 0.7967, 0.8061], ["La", 0.1685, 0.1228, 0.6539], ["La", 0.537, 0.8533, 0.9315], ["O", 0.1601, 0.8305, 0.9631], ["La", 0.4669, 0.3302, 0.8693], ["La", 0.2131, 0.6989, 0.7382], ["La", 0.8643, 0.571, 0.7071], ["O", 0.5393, 0.9099, 0.8409], ["La", 0.9956, 0.93, 0.7405], ["N", 0.6655, 0.5016, 0.9768], ["La", 0.7286, 0.0003, 0.6496], ["O", 0.346, 0.1819, 0.6205], ["O", 0.8954, 0.5504, 0.8089], ["O", 0.3506, 0.2151, 0.9667], ["O", 0.9357, 0.2431, 0.6837], ["O", 0.5446, 0.8288, 0.6793], ["La", 0.4321, 0.5816, 0.6579], ["O", 0.8287, 0.1739, 0.9632], ["La", 0.324, 0.8509, 0.6561], ["N", 0.66, 0.3326, 0.85], ["O", 0.1641, 0.3341, 0.9628], ["O", 0.5299, 0.5024, 0.6205], ["La", 0.3985, 0.4317, 0.9372], ["O", 0.8549, 0.2009, 0.62], ["O", 0.6726, 0.5854, 0.6754], ["O", 0.2215, 0.2807, 0.8994], ["O", 0.1924, 0.358, 0.8109], ["O", 0.592, 0.8203, 0.7828], ["O", 0.9903, 0.9915, 0.9625], ["O", 0.4647, 0.5427, 0.8471], ["O", 0.7477, 0.6799, 0.7343], ["O", 0.3075, 0.6505, 0.6213], ["La", 0.3735, 0.0833, 0.7257], ["La", 0.8038, 0.6633, 0.6372], ["N", 0.9626, 0.9618, 0.6261], ["O", 0.6525, 0.7979, 0.6206], ["N", 0.5006, 0.0143, 0.9602], ["La", 0.2287, 0.476, 0.867], ["La", 0.447, 0.9385, 0.7908], ["La", 0.1676, 0.3585, 0.7144], ["O", 0.1551, 0.8762, 0.9], ["O", 0.778, 0.2148, 0.7968], ["O", 0.1489, 0.8148, 0.6207], ["N", 0.3263, 0.6726, 0.8991], ["La", 0.6086, 0.8203, 0.7296], ["O", 0.1719, 0.3344, 0.6227], ["O", 0.1089, 0.5928, 0.8524], ["N", 0.3333, 0.0573, 0.6764], ["La", 0.9825, 0.1639, 0.9296], ["La", 0.0506, 0.9944, 0.8675], ["La", 0.0303, 0.4376, 0.794], ["O", 0.2093, 0.5527, 0.6816], ["O", 0.203, 0.9135, 0.7651]]}, "definitions": "The barrier for holes is the channel's valence edge less the insulator's, and that for electrons is the insulator's conduction edge less the channel's. By our own rule, the glass's valence edge passes over one filled level for every 20 anions, which in oxides usually puts it 0.2 to 0.7 eV under the highest, and with nitrogen can put it further. Its conduction edge passes over up to as many empty levels that are spread over fewer than ten atoms.", "run_times": ["r²SCAN and HSE06 on the channel's crystal (8 atoms): 8 s on 16 vCPUs (Intel Xeon).", "melt, quench and vibrations of the glass with PET-MAD, 6 runs (92 atoms): 1,346 to 2,414 s each on 4 vCPUs (AMD EPYC).", "r²SCAN relaxation of the glass in the DFT code, 6 runs (92 atoms): 142 to 926 s each on 16 vCPUs (AMD EPYC, Intel Xeon).", "levels of the glass in the DFT code, once with HSE06 and twice with dielectric-dependent PBE0, 6 runs (92 atoms): 283 to 610 s each on 16 vCPUs (AMD EPYC, Intel Xeon).", "melt and quench of the insulator on the channel with PET-MAD, 10 runs (264 atoms): 1,027 to 1,614 s each on 16 vCPUs (AMD EPYC).", "r²SCAN relaxation of the stack in the DFT code, 10 runs (360 atoms): 288 to 1,242 s each on 16 vCPUs (AMD EPYC, Intel Xeon)."]}